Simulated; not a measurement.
{"case": "Pt in place of Ni at the interface of NiSi₀.₅Ge₀.₅(10-1) on Si₀.₅Ge₀.₅(111)", "method": "The results below are calculated by density functional theory, and not measured. Each follows the name of its functional. The learned potential PET-MAD relaxed 245 starting structures. From its lowest, r²SCAN in our DFT code (PAW, 500 eV, Gaussian smearing of 0.1 eV) relaxed 19 to 0.02 eV/Å on a shifted 3×3 k-mesh, and gave the listed sites' values on 6×5. The slab has a dipole correction. Its two ends are held, at the distance that PET-MAD's relaxation or else the clean cell gave, unless r²SCAN's stress across it was over 0.3 GPa and so reset that. HSE06, also in our DFT code, ran on the whole cell at r²SCAN's structures. Its value is its difference from r²SCAN on 3×3, added to r²SCAN's. Taking that on 2×2 instead moves the energies and shifts that are given by up to 0.02 eV. For 4 of HSE06's sites our DFT code warned that a state with a gap or unpaired electrons might lie lower, which wasn't pursued. Band edges are the bulk crystal's in the same functional, placed in the cell by the potential at its atoms. For the lower density, only each region's lowest site, and any undistorted rival of a distorted one, were relaxed again by r²SCAN in a wider cell, with spin where they had it and values on 3×3. The meshes leave a change of under about 0.03 eV between the densities unresolved. A site has spin only where a moment is given. Nothing has spin–orbit coupling.", "check_against_measurements": "This method failed its check against measurements: r²SCAN missed 14 segregation and partition energies at silicides and germanides by 0.46 eV (root mean square), against 0.28 eV for guessing zero, though nearly all of those rest on one study each and about half weren't at equilibrium. Its shifts at the lowest site missed 22 measured changes in the effective barrier, mostly at unknown densities of dopant, by 0.26 eV, against 0.29 eV for guessing no change, and had the right sign for only 11 of the 15 that were 0.1 eV or more. No measurement tested the segregation energy from the semiconductor's interior, which site is lowest, the barriers themselves, or any value in HSE06 or at the lower density.", "numerical_checks": "In 24 cases at contacts, r²SCAN single points in VASP came within 0.08 eV of our DFT code's for one segregation energy each and any shift, and a finer k-mesh moved those by up to 0.04 eV. A longer search found no lower site for that energy but for a form of Se in Si that only a dense sheet can take. A slab thinner by a fifth moved four dopants' energies at one contact by up to 0.07 eV from the semiconductor's interior and 0.13 eV from the metal's.", "limits": "This is one ordered interface at 0 K, with one dopant atom in each cell. It has no steps, dislocations, vacancies, clusters or second phases, which can dominate a real sample, and nothing tests whether so much of the dopant would dissolve.", "interface": "Calculated figures here are r²SCAN's, unless another method is named. NiSi₀.₅Ge₀.₅ (MnP type, with a = 5.21, b = 3.38 and c = 5.72 Å before straining) is laid with its (10-1) face on Si₀.₅Ge₀.₅(111), and its [1 0 1] direction along the semiconductor's [0 −1 1]. The semiconductor has r²SCAN's own lattice, and the contact is strained to fit it, by +1.4% along that direction and +0.5% across it. That leaves it under a mean tension of 2.2 GPa, which a relaxed film lacks. That stress lowers a dopant's energy inside the contact by about 0.07 eV for each 5 Å³ that it adds, and does the opposite for one that shrinks the crystal. This orientation was picked because it fits a small cell, and needn't be the one in which a real film grows. The SiGe is an ordered stand-in for the random alloy, in which every atom has two Si and two Ge neighbours. The contact's Si and Ge are ordered too. The Si₀.₅Ge₀.₅ ends in a plane of 2 Ge and 2 Si. The next plane has 2 Si and 2 Ge, and the one over it 4 Ni and 2 Ge. At the interface, 2 Si and 1 Ge lie off the contact's own sites, and are counted with it. The bonds from the semiconductor to the contact, up to 1.2 times the sum of the covalent radii, are 2 Ge–Ge of 2.40 to 2.42 Å and 2 Si–Si of 2.38 to 2.44 Å. The slab has 30 Å of the semiconductor under 16 Å of the contact. The contact's far face is held on the strained crystal's sites, and is bare. Hydrogen closes every bond of the semiconductor's far face. The learned potential PET-MAD searched over where each crystal ends and how the two lie, with single atoms of Ni and Si added or removed, and r²SCAN relaxed 10 of its lowest structures. The lowest of those was taken. Short anneals with that potential then found no lower arrangement of the same atoms. The search may have missed a lower structure, and kept only abrupt ones, so any mixing or further reaction of the two crystals is left out. The structure wasn't compared with a measured one.", "definitions": "The segregation energy is that of the cell with Pt on the lowest site found at the interface, less that with it on the lowest found in one side's interior, both in place of Ni. It is negative where the dopant prefers the interface, which reaches from about 3.2 Å under the boundary to 3.6 Å over it. The boundary is the height at which Si₀.₅Ge₀.₅, below, meets NiSi₀.₅Ge₀.₅. The energies in sites count from that lowest site at the interface. Every cell is neutral and has one dopant, so in an interior too the dopants form a sheet. Its carriers can pass to the other side, 1 to 2 nm away, so that reference isn't a bulk crystal's at a set Fermi level. The shift is the doped cell's barrier for electrons less the clean cell's, from the electrostatic potential at the deep atoms of each side, so that it includes any band bending in the first 1 to 2 nm. The barrier for holes changes by as much the other way. A barrier lies between the Fermi level and a band edge of bulk Si₀.₅Ge₀.₅, and is negative where the Fermi level is in that band. Pt was also tried in place of Ge or Si or as an interstitial, with DFT only where the potential put that near the lowest. Sites that replace different atoms are compared at the chemical potentials that the crystals Si, Ge and Ni₂SiGe set.", "warnings": ["Some of these results are doubtful; see the notes after them."], "dopant_density_in_1e14_per_cm2": 1.88, "segregation_energy_eV": {"from the interior of NiSi₀.₅Ge₀.₅": {"r2SCAN": -0.26, "HSE06": -0.25}}, "electron_barrier_shift_eV": {"r2SCAN": -0.03, "HSE06": -0.04}, "lowest_site_at_the_interface": {"relaxed_in": "r2SCAN", "place": "the second atomic layer of NiSi₀.₅Ge₀.₅", "sort": "in place of Ni", "height_over_the_boundary_A": 2.4, "neighbours": "5 Si at 2.42 to 2.60 Å, 2 Ge at 2.53 to 2.55 Å and 2 Ni at 2.82 to 2.87 Å", "replaces_atom": 104}, "barriers_eV": {"r2SCAN": {"clean": {"for electrons": 0.35, "for holes": 0.25}, "doped": {"for electrons": 0.32, "for holes": 0.28}}, "HSE06": {"clean": {"for electrons": 0.48, "for holes": 0.44}, "doped": {"for electrons": 0.44, "for holes": 0.48}}}, "at_a_lower_density_in_r2SCAN": {"dopant_density_in_1e14_per_cm2": 0.94, "segregation_energy_eV": {"from the interior of NiSi₀.₅Ge₀.₅": -0.25}, "electron_barrier_shift_eV": -0.01, "neighbours_at_the_interface": "5 Si at 2.42 to 2.59 Å, 2 Ge at 2.53 to 2.54 Å and 2 Ni at 2.80 to 2.91 Å"}, "over_all_sorts_of_site_in_r2SCAN": {"lowest_sort": {"at the interface": "as an interstitial", "inside Si₀.₅Ge₀.₅": "in place of Si", "inside NiSi₀.₅Ge₀.₅": "in place of Ni"}, "segregation_energy_eV": {"from the interior of Si₀.₅Ge₀.₅": -1.83, "from the interior of NiSi₀.₅Ge₀.₅": -0.36}, "electron_barrier_shift_eV": 0.27}, "sites": [{"relaxed_in": "r2SCAN", "place": "the interior of Si₀.₅Ge₀.₅", "sort": "in place of Si", "height_over_the_boundary_A": -13.9, "neighbours": "2 Si at 2.34 Å and 2 Ge at 2.41 to 2.42 Å", "replaces_atom": 40, "counts_as_the_interface": false, "energy_eV": {"r2SCAN": 1.74}}, {"relaxed_in": "r2SCAN", "place": "the interface", "sort": "as an interstitial", "height_over_the_boundary_A": 1.0, "neighbours": "4 Si at 2.38 to 2.51 Å, 2 Ge at 2.63 to 2.75 Å and 2 Ni at 2.69 to 2.86 Å", "largest_move_of_another_atom_A": 1.4, "counts_as_the_interface": true, "energy_eV": {"r2SCAN": -0.1, "HSE06": 0.01}, "electron_barrier_shift_eV": {"r2SCAN": 0.27, "HSE06": 0.32}}, {"relaxed_in": "r2SCAN", "place": "the second atomic layer of NiSi₀.₅Ge₀.₅", "sort": "in place of Ni", "height_over_the_boundary_A": 2.4, "neighbours": "5 Si at 2.42 to 2.60 Å, 2 Ge at 2.53 to 2.55 Å and 2 Ni at 2.82 to 2.87 Å", "replaces_atom": 104, "counts_as_the_interface": true, "energy_eV": {"r2SCAN": 0.0, "HSE06": 0.0}, "electron_barrier_shift_eV": {"r2SCAN": -0.03, "HSE06": -0.04}}, {"relaxed_in": "r2SCAN", "place": "the second atomic layer of NiSi₀.₅Ge₀.₅", "sort": "in place of Ni", "height_over_the_boundary_A": 2.4, "neighbours": "5 Si at 2.42 to 2.60 Å, 2 Ge at 2.53 to 2.55 Å and 2 Ni at 2.82 to 2.88 Å", "replaces_atom": 91, "counts_as_the_interface": true, "energy_eV": {"r2SCAN": 0.03, "HSE06": 0.03}, "electron_barrier_shift_eV": {"r2SCAN": -0.03, "HSE06": -0.04}}, {"relaxed_in": "r2SCAN", "place": "the second atomic layer of NiSi₀.₅Ge₀.₅", "sort": "in place of Ni", "height_over_the_boundary_A": 2.4, "neighbours": "4 Si at 2.43 to 2.70 Å, 3 Ge at 2.59 to 2.68 Å and 1 Ni at 2.79 Å", "replaces_atom": 105, "counts_as_the_interface": true, "energy_eV": {"r2SCAN": 0.18}, "electron_barrier_shift_eV": {"r2SCAN": -0.02}}, {"relaxed_in": "r2SCAN", "place": "the second atomic layer of NiSi₀.₅Ge₀.₅", "sort": "in place of Ni", "height_over_the_boundary_A": 2.7, "neighbours": "4 Ge at 2.33 to 2.53 Å, 2 Si at 2.45 to 2.47 Å and 1 Ni at 2.59 Å", "replaces_atom": 92, "counts_as_the_interface": true, "energy_eV": {"r2SCAN": 0.54}, "electron_barrier_shift_eV": {"r2SCAN": -0.03}}, {"relaxed_in": "r2SCAN", "place": "the interior of NiSi₀.₅Ge₀.₅", "sort": "in place of Ni", "height_over_the_boundary_A": 8.6, "neighbours": "3 Si at 2.39 to 2.49 Å, 3 Ge at 2.45 to 2.56 Å and 4 Ni at 2.73 to 2.93 Å", "replaces_atom": 115, "counts_as_the_interface": false, "energy_eV": {"r2SCAN": 0.26, "HSE06": 0.25}}, {"relaxed_in": "r2SCAN", "place": "the interior of NiSi₀.₅Ge₀.₅", "sort": "in place of Ni", "height_over_the_boundary_A": 10.3, "neighbours": "3 Si at 2.40 to 2.48 Å, 3 Ge at 2.45 to 2.55 Å and 4 Ni at 2.69 to 2.92 Å", "replaces_atom": 120, "counts_as_the_interface": false, "energy_eV": {"r2SCAN": 0.3}}], "change_in_an_electrons_potential_energy": {"about": "In r²SCAN, with the dopant on that lowest site: the median over the other atoms in slices of 4 Å, against the deep atoms of Si₀.₅Ge₀.₅.", "height_over_the_boundary_A": [-30, -26, -22, -18, -14, -10, -6, -2, 2, 6, 10, 14, 16], "eV": [0.0, 0.0, 0.0, 0.0, 0.0, 0.0, 0.0, 0.0, -0.05, 0.01, 0.03, 0.03, 0.03]}, "structures": {"about": "Cartesian positions in Å, both relaxed in r²SCAN. The doped one has the lowest site at the interface, and began from PET-MAD's relaxed structure. Atoms count from 1.", "cell": [[0.0, 6.7959, 0.0], [-7.8472, 0.0, 0.0], [0.0, 0.0, 61.7188]], "boundary_z": 38.8, "held_atoms": [1, 2, 3, 4, 13, 14, 15, 16, 25, 26, 27, 28, 126, 127, 128, 129, 130, 131, 132, 133, 145, 146, 147, 148, 149, 150, 151, 152], "clean": ["Si -3.906 2.321 8.062", "Ge -1.944 1.154 8.769", "Ge -1.944 5.625 8.037", "Si -3.906 4.532 8.863", "Si -3.904 4.570 11.219", "Ge -1.942 3.422 11.992", "Ge -1.942 1.106 11.210", "Si -3.903 6.789 12.037", "Si -3.902 0.033 14.403", "Ge -1.940 5.692 15.195", "Ge -1.940 3.374 14.430", "Si -3.901 2.250 15.237", "Si -7.829 2.321 8.062", "Ge -5.868 1.154 8.769", "Ge -5.868 5.625 8.037", "Si -7.829 4.532 8.863", "Si -7.827 4.570 11.219", "Ge -5.865 3.422 11.992", "Ge -5.865 1.106 11.210", "Si -7.827 6.789 12.037", "Si -7.825 0.033 14.403", "Ge -5.863 5.692 15.195", "Ge -5.864 3.374 14.430", "Si -7.825 2.250 15.237", "H -3.906 2.386 6.569", "H -1.944 5.560 6.500", "H -7.829 2.386 6.569", "H -5.867 5.560 6.500", "Si -3.900 2.293 17.605", "Ge -1.938 1.160 18.400", "Ge -1.938 5.640 17.634", "Si -3.900 4.512 18.438", "Si -3.898 4.554 20.808", "Ge -1.935 3.423 21.605", "Ge -1.936 1.108 20.837", "Si -3.897 6.775 21.639", "Si -3.896 0.022 24.008", "Ge -1.933 5.687 24.804", "Ge -1.933 3.370 24.044", "Si -3.894 2.240 24.847", "Si -3.891 2.283 27.218", "Ge -1.930 1.147 28.023", "Ge -1.931 5.635 27.240", "Si -3.897 4.510 28.033", "Si -3.898 4.558 30.398", "Ge -1.944 3.420 31.182", "Ge -1.926 1.091 30.467", "Si -3.894 6.763 31.275", "Si -3.888 0.005 33.658", "Ge -1.907 5.667 34.411", "Ge -1.955 3.369 33.606", "Si -3.898 2.238 34.457", "Si -7.823 2.293 17.605", "Ge -5.861 1.160 18.401", "Ge -5.861 5.640 17.634", "Si -7.823 4.512 18.437", "Si -7.821 4.554 20.807", "Ge -5.859 3.422 21.607", "Ge -5.859 1.108 20.838", "Si -7.821 6.775 21.637", "Si -7.820 0.023 24.006", "Ge -5.859 5.688 24.803", "Ge -5.857 3.370 24.046", "Si -7.819 2.240 24.847", "Si -7.817 2.281 27.219", "Ge -5.852 1.153 28.017", "Ge -5.859 5.638 27.238", "Si -7.817 4.505 28.041", "Si -7.816 4.548 30.409", "Ge -5.849 3.424 31.203", "Ge -5.847 1.101 30.457", "Si -7.800 6.758 31.264", "Si -7.788 0.004 33.639", "Ge -5.835 5.655 34.498", "Ge -5.850 3.370 33.639", "Si 0.010 2.257 34.374", "Si -3.887 2.290 36.835", "Ge -1.939 1.128 37.555", "Ge -1.864 5.598 36.844", "Si -3.779 4.477 37.743", "Si -3.250 4.398 40.062", "Ge -1.366 1.008 39.908", "Si -0.017 2.304 36.712", "Ge -5.905 1.178 37.484", "Ge -5.824 5.570 36.982", "Si -7.809 4.441 37.780", "Si -0.032 4.397 40.213", "Ge -6.777 1.083 39.715", "Ni -7.041 1.016 43.625", "Ni -2.861 2.677 43.672", "Ni -1.629 2.956 41.282", "Ni -5.666 0.993 41.605", "Si -1.393 1.013 42.777", "Ge -4.016 2.609 41.501", "Si -7.208 2.757 42.037", "Ge -4.613 1.006 43.746", "Ni -5.162 2.776 45.259", "Ni -1.363 1.008 45.104", "Si -4.884 1.009 46.758", "Ge -7.519 2.696 45.303", "Si -2.892 2.709 45.951", "Ni -6.908 4.399 43.721", "Ni -2.855 6.140 43.669", "Ni -1.629 5.855 41.274", "Ni -5.728 4.419 41.356", "Si -1.311 4.407 43.018", "Ge -4.003 6.200 41.497", "Si -7.222 6.054 42.050", "Ge -4.546 4.410 43.537", "Ni -5.162 6.037 45.263", "Ni -1.386 4.408 45.219", "Si -4.858 4.407 46.818", "Ge -7.516 6.117 45.295", "Si -2.891 6.105 45.949", "Ni -2.613 1.008 47.487", "Ni -6.414 2.699 47.554", "Ge -0.268 1.008 47.418", "Ni -6.165 1.009 51.337", "Ni -2.096 2.706 51.377", "Ni -0.865 2.705 49.052", "Ni -4.913 1.009 49.025", "Si -0.564 1.009 50.609", "Ge -3.216 2.701 49.153", "Si -6.453 2.704 49.809", "Ge -3.811 1.009 51.281", "Ni -1.909 1.009 55.179", "Ni -5.703 2.708 55.219", "Ni -4.457 2.708 52.899", "Ni -0.663 1.009 52.860", "Si -4.171 1.009 54.442", "Ge -6.812 2.708 52.979", "Si -2.195 2.708 53.636", "Ge -7.401 1.009 55.099", "Ni -2.597 4.407 47.527", "Ni -6.414 6.115 47.555", "Ge -0.247 4.408 47.432", "Ni -6.166 4.407 51.332", "Ni -2.096 6.108 51.377", "Ni -0.865 6.108 49.052", "Ni -4.912 4.407 49.046", "Si -0.570 4.407 50.609", "Ge -3.217 6.112 49.153", "Si -6.453 6.110 49.809", "Ge -3.807 4.407 51.290", "Ni -1.909 4.407 55.179", "Ni -5.703 6.106 55.219", "Ni -4.457 6.106 52.899", "Ni -0.663 4.407 52.860", "Si -4.171 4.407 54.442", "Ge -6.812 6.106 52.979", "Si -2.195 6.106 53.636", "Ge -7.401 4.407 55.099"], "doped": ["Si -3.906 2.321 7.945", "Ge -1.944 1.154 8.652", "Ge -1.944 5.625 7.920", "Si -3.906 4.532 8.745", "Si -3.901 4.572 11.102", "Ge -1.939 3.424 11.876", "Ge -1.939 1.107 11.094", "Si -3.901 6.791 11.921", "Si -3.897 0.035 14.289", "Ge -1.935 5.694 15.081", "Ge -1.935 3.377 14.315", "Si -3.896 2.253 15.123", "Si -7.829 2.321 7.945", "Ge -5.868 1.154 8.652", "Ge -5.868 5.625 7.920", "Si -7.829 4.532 8.745", "Si -7.825 4.572 11.102", "Ge -5.863 3.424 11.876", "Ge -5.863 1.107 11.094", "Si -7.824 6.791 11.921", "Si -7.821 0.036 14.289", "Ge -5.858 5.694 15.081", "Ge -5.859 3.377 14.315", "Si -7.820 2.253 15.123", "H -3.906 2.386 6.451", "H -1.944 5.560 6.383", "H -7.829 2.386 6.451", "H -5.867 5.560 6.382", "Si -3.893 2.296 17.492", "Ge -1.930 1.164 18.288", "Ge -1.930 5.644 17.521", "Si -3.892 4.516 18.326", "Si -3.888 4.559 20.697", "Ge -1.925 3.427 21.496", "Ge -1.926 1.113 20.726", "Si -3.887 6.780 21.528", "Si -3.883 0.028 23.898", "Ge -1.920 5.694 24.695", "Ge -1.920 3.376 23.936", "Si -3.880 2.245 24.739", "Si -3.876 2.289 27.112", "Ge -1.915 1.154 27.919", "Ge -1.915 5.642 27.131", "Si -3.879 4.517 27.925", "Si -3.877 4.566 30.290", "Ge -1.923 3.430 31.081", "Ge -1.908 1.099 30.364", "Si -3.873 6.768 31.173", "Si -3.866 0.009 33.559", "Ge -1.889 5.671 34.334", "Ge -1.930 3.379 33.508", "Si -3.877 2.246 34.345", "Si -7.816 2.296 17.492", "Ge -5.854 1.164 18.288", "Ge -5.854 5.644 17.521", "Si -7.815 4.516 18.326", "Si -7.811 4.559 20.697", "Ge -5.849 3.427 21.497", "Ge -5.849 1.113 20.727", "Si -7.811 6.780 21.527", "Si -7.807 0.028 23.896", "Ge -5.845 5.694 24.695", "Ge -5.844 3.376 23.938", "Si -7.806 2.245 24.739", "Si -7.801 2.287 27.113", "Ge -5.837 1.158 27.914", "Ge -5.842 5.644 27.131", "Si -7.801 4.511 27.932", "Si -7.798 4.555 30.300", "Ge -5.829 3.434 31.092", "Ge -5.829 1.107 30.357", "Si -7.785 6.763 31.161", "Si -7.775 0.007 33.537", "Ge -5.819 5.665 34.393", "Ge -5.825 3.382 33.526", "Si 0.041 2.263 34.259", "Si -3.864 2.295 36.720", "Ge -1.904 1.152 37.430", "Ge -1.849 5.600 36.781", "Si -3.784 4.476 37.645", "Si -3.417 4.400 39.996", "Ge -1.319 1.159 39.773", "Si 0.027 2.304 36.592", "Ge -5.870 1.181 37.401", "Ge -5.812 5.576 36.877", "Si -7.782 4.428 37.679", "Si 0.058 4.335 40.108", "Ge -6.722 1.158 39.648", "Ni -7.036 0.990 43.630", "Ni -2.867 2.664 43.672", "Ni -1.627 2.990 41.240", "Ni -5.692 1.057 41.588", "Si -1.383 1.052 42.786", "Ge -3.973 2.577 41.485", "Si -7.251 2.749 42.070", "Ge -4.625 1.008 43.736", "Ni -5.170 2.771 45.253", "Ni -1.372 1.006 45.103", "Si -4.897 1.004 46.756", "Ge -7.520 2.695 45.297", "Si -2.904 2.705 45.953", "Ni -6.910 4.415 43.700", "Ni -2.883 6.142 43.677", "Pt -1.617 5.860 41.169", "Ni -5.716 4.323 41.295", "Si -1.319 4.364 43.049", "Ge -4.128 6.195 41.483", "Si -7.108 6.047 41.998", "Ge -4.550 4.395 43.528", "Ni -5.178 6.038 45.252", "Ni -1.399 4.407 45.233", "Si -4.867 4.408 46.809", "Ge -7.530 6.112 45.299", "Si -2.909 6.104 45.948", "Ni -2.623 1.008 47.485", "Ni -6.418 2.701 47.552", "Ge -0.275 1.008 47.418", "Ni -6.169 1.009 51.335", "Ni -2.098 2.705 51.378", "Ni -0.870 2.704 49.053", "Ni -4.917 1.007 49.023", "Si -0.567 1.008 50.609", "Ge -3.222 2.700 49.156", "Si -6.455 2.704 49.808", "Ge -3.814 1.009 51.282", "Ni -1.909 1.009 55.179", "Ni -5.703 2.708 55.219", "Ni -4.457 2.708 52.899", "Ni -0.663 1.009 52.860", "Si -4.171 1.009 54.442", "Ge -6.812 2.708 52.979", "Si -2.195 2.708 53.637", "Ge -7.401 1.009 55.100", "Ni -2.610 4.404 47.526", "Ni -6.424 6.110 47.554", "Ge -0.257 4.403 47.434", "Ni -6.167 4.406 51.331", "Ni -2.098 6.108 51.377", "Ni -0.869 6.107 49.052", "Ni -4.915 4.406 49.040", "Si -0.572 4.406 50.610", "Ge -3.221 6.112 49.155", "Si -6.455 6.108 49.809", "Ge -3.809 4.407 51.289", "Ni -1.909 4.407 55.179", "Ni -5.703 6.106 55.219", "Ni -4.457 6.106 52.899", "Ni -0.663 4.407 52.860", "Si -4.171 4.407 54.442", "Ge -6.812 6.106 52.979", "Si -2.195 6.106 53.637", "Ge -7.401 4.407 55.100"]}, "notes_on_the_results": {"warnings": ["On some of the other sites r²SCAN's Fermi level reaches a band edge, which limits their shifts."]}, "run_times": ["r²SCAN relaxation in our DFT code, 23 runs (152 to 153 atoms): 317 to 922 s each on 16 vCPUs (AMD EPYC).", "search of the dopant's sites with the learned potential PET-MAD (152 atoms): 886 s on 16 vCPUs (AMD EPYC).", "r²SCAN single point in our DFT code, 23 runs (2 to 153 atoms): 5 to 856 s each on 16 vCPUs (AMD EPYC).", "r²SCAN relaxation in our DFT code, 4 runs (152 to 304 atoms): 370 to 498 s each on 32 vCPUs (AMD EPYC).", "r²SCAN single point in our DFT code, 4 runs (152 to 304 atoms): 423 to 609 s each on 32 vCPUs (AMD EPYC).", "HSE06 single point in our DFT code, 5 runs (152 to 153 atoms): 321 to 748 s each on 60 vCPUs (AMD EPYC, Intel Xeon).", "HSE06 single point in our DFT code, 5 runs (152 to 153 atoms): 185 to 220 s each on 32 vCPUs (AMD EPYC).", "HSE06 single point in our DFT code, 2 runs (2 atoms): 6 to 7 s each on 16 vCPUs (AMD EPYC).", "HSE06 single point in our DFT code (8 atoms): 109 s on 16 vCPUs (AMD EPYC).", "HSE06 single point in our DFT code, 3 runs (152 atoms): 6,926 to 13,902 s each on 60 vCPUs (AMD EPYC, Intel Xeon).", "r²SCAN band edges of a bulk crystal in our DFT code, 2 runs (4 atoms): 8 to 9 s each on 16 vCPUs (AMD EPYC).", "HSE06 band edges of a bulk crystal in our DFT code (4 atoms): 20 s on 16 vCPUs (AMD EPYC)."]}